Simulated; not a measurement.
{"formula": "BiVO4", "space_group": "Pbcn", "property": "quasiparticle band gap", "method": {"name": "G₀W₀ from r²SCAN with the DFT code's correction for the incomplete basis, without phonons or spin–orbit coupling, but for the values that name the coupling", "program": "The DFT code, with the basis correction from", "known_error": "In our tests on 28 compounds of Ti, V or Cr, G₀W₀ from r²SCAN with the basis correction and the self-energy's diagonal alone missed 9 measured band gaps by 0.3 eV on average (by 6% in the median) and by 0.9 at worst, and was too wide in 7 and too narrow in 2. It lay from 0.27 eV below to 2.61 eV above the 19 measured optical gaps, which excitons can lower, and differed from them by 32% in the median. Spin–orbit coupling was included in 24 of those tests."}, "notes": ["For the gap with spin–orbit coupling, each band edge is moved as the coupling moves it in r²SCAN.", "Excitons absorb light below this gap: by some tens of meV in a covalent semiconductor, by up to several tenths of an eV in an oxide, and by 1 to 4 eV where molecular ions or separate groups, such as NO₂⁻ or VO₄³⁻, hold them.", "Coordinates of k are in the reciprocal axes of the conventional cell.", "The remaining notes are on the crystal's structure and ground state.", "A real form can lie above another if it is made at high pressure or temperature. DFT can also misrank two forms, as r²SCAN puts rutile above anatase, and hcp Co above bcc."], "caution": "Some of these results are doubtful; see the notes after them.", "values": {"band_gap_eV": 3.83, "gap_type": "indirect", "valence_top_at": "near k = (0, 0, 0.43)", "conduction_bottom_at": "zone-boundary point k = (0.5, 0.5, 0)", "least_direct_gap_eV": 3.9, "least_direct_gap_at": "near k = (0.11, 0, 0.45)", "numerical_error_eV": 0.25, "quasiparticle_weight_at_valence_top": 0.75, "quasiparticle_weight_at_conduction_bottom": 0.74, "gap_between_the_same_states_in_r²SCAN_eV": 2.81, "gap_between_the_same_states_with_bare_exchange_eV": 13.1, "band_gap_with_spin_orbit_eV": 3.66, "conduction_bottom_with_spin_orbit_at": "near k = (0.46, 0, 0)", "least_direct_gap_with_spin_orbit_eV": 3.74}, "structure": {"cell": {"a": 5.023, "b": 11.979, "c": 5.307}, "sites": [["Bi", "4c", 0, 0.1148, 0.25], ["V", "4c", 0, 0.3935, 0.25], ["O", "8d", 0.1467, 0.3076, 0.0436], ["O", "8d", 0.2442, 0.0343, 0.9154]], "relaxed_in": "r²SCAN", "starting_structure": "a measured one from the Crystallography Open Database"}, "ground_state": {"method": "r²SCAN", "program": "dft", "energy_above_hull_meV_per_atom": 8, "band_gap_eV": 2.79, "band_gap_with_spin_orbit_eV": 2.63, "magnetic_order": "none"}, "notes_on_the_results": {"notes": ["In r²SCAN the conduction-band bottom is at a point near k = (0.48, 0, 0), where G₀W₀'s band is too near its own bottom to tell which is lower.", "On 18 k-points, with the screening and the empty bands cut off at 100 eV, G₀W₀'s gap is an unconverged 4.00 eV between the final edge states. Extrapolating the mesh, from 8 and 18 points, changes that by 0.00 eV. The DFT code's own correction for the incomplete basis, taken from two further runs on that finer mesh, one without it and one with it and with the program's own choice of bands and screening cutoff, changes it by −0.17 eV. An edge lies between the mesh's points, where the correction is interpolated. The numerical error is about ±0.25 eV, mostly from the basis. The basis's share of that error isn't measured for this crystal, but is taken as 40% of the correction, and at least 0.25 eV.", "The compact d levels of V converge very slowly with the basis in GW, so where they form a band edge, the gap rests on the DFT code's correction for that basis, and may be off by a few tenths of an eV. Its accuracy isn't established for V, where the error may be larger.", "As is usual, this G₀W₀ takes only the self-energy's diagonal, and linearises the quasiparticle equation. The weights Z are from the runs without the basis correction.", "The DFT code gives the quasiparticle levels and their correction for the basis, and our own scripts extrapolate them in k-points and interpolate them onto a denser mesh of k-points.", "The remaining notes are on the crystal's structure and ground state.", "The crystal lies 8 meV per atom above another structure of this formula, one from the Materials Project in space group I4_1/a."]}, "run_times": {"this_property": ["G₀W₀@r²SCAN quasiparticle energies with their ground state (24 atoms, 8 k-points, 829 bands, 100 eV screening cutoff): 1.8 min on 4 vCPUs (Intel Xeon).", "G₀W₀@r²SCAN quasiparticle energies with their ground state (24 atoms, 18 k-points, 829 bands, 100 eV screening cutoff): 26 s on 16 vCPUs (AMD EPYC).", "r²SCAN single point with band energies, 2 runs (24 atoms, 32 k-points): 9 s (bands at 8 k-points) and 11 s (bands at 4 k-points) on 4 vCPUs.", "G₀W₀@r²SCAN quasiparticle energies without the basis correction, with their ground state (24 atoms, 18 k-points, 829 bands, 100 eV screening cutoff): 4.8 min on 4 vCPUs (Intel Xeon).", "G₀W₀@r²SCAN quasiparticle energies with the basis correction, with their ground state (24 atoms, 18 k-points, 562 bands, 101 eV screening cutoff): 4.0 min on 4 vCPUs (Intel Xeon).", "r²SCAN+SOC single point with band energies (24 atoms, 32 k-points, with a search for the band edges over many further k-points): 17 s on 16 vCPUs (AMD EPYC).", "Together these used 55 vCPU-minutes."]}}